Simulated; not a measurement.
{"formula": "AgPt(SO4)2", "space_group": "C2/m", "property": "electric field gradients and quadrupole couplings", "method": {"name": "r²SCAN", "program": "dft", "known_error": "In our tests on 74 crystals, none a known magnet or with a U, 83 quadrupole couplings lay typically 10% from the measured ones, but small ones can be far off, and in four salts with nearly degenerate d orbitals Fe's Mössbauer splittings were mostly 1.6 to 3 times too large."}, "notes": ["The gradients are for atoms at rest. Vzz is the tensor's principal value of largest size. A coupling is the size of eQVzz/h, for the isotope's tabulated quadrupole moment Q (Stone, IAEA, INDC(NDS)-0833, 2021). A site's number counts its element's sites in the structure's order.", "Spin–orbit coupling is left out, which can move the gradients at and beside Pt. In our tests it moved some heavy elements' by next to nothing, and Bi's in Bi₂Se₃ by over half.", "The gradients are those of the magnetic state, whose order, uneven filling of the orbitals or slight distortion can give a site a gradient or an asymmetry that the structure's symmetry forbids. Where it makes a site's atoms differ, the largest is given. An NQR line leaves out the hyperfine field of that order, which would split it.", "The remaining notes are on the crystal's structure and ground state.", "The magnetic orders were compared without spin–orbit coupling, which is strong on Pt, and can change which is lowest.", "r²SCAN can choose the wrong magnetic order, or give one to a crystal that really has none."], "caution": "The crystal's structure or ground state is in some doubt; see the notes after the results.", "structure": {"cell": {"a": 8.401, "b": 5.118, "c": 7.344, "beta": 92.7}, "sites": [["Ag", "2a", 0, 0, 0], ["Pt", "2c", 0, 0, 0.5], ["S", "4i", 0.3643, 0, 0.2839], ["O", "4i", 0.2816, 0, 0.1075], ["O", "4i", 0.2702, 0, 0.4447], ["O", "8j", 0.0253, 0.2611, 0.7091]], "relaxed_in": "r²SCAN", "starting_structure": "a calculated one, made by putting other elements into a structure from the Materials Project or the Crystallography Open Database and relaxing it with the learned potential PET-OMat"}, "values": {"sites": {"Ag": {"Vzz_1e21_V_per_m2": 4.67, "asymmetry": 0.65}, "Pt": {"Vzz_1e21_V_per_m2": null}, "S": {"Vzz_1e21_V_per_m2": -3.82, "asymmetry": 0.41, "isotope": "33S", "quadrupole_coupling_size_MHz": 6.41, "highest_NQR_line_MHz": 3.29}, "O1": {"Vzz_1e21_V_per_m2": 12.8, "asymmetry": 0.27, "Vzz_axis": "towards a neighbouring S", "isotope": "17O", "quadrupole_coupling_size_MHz": 7.94, "highest_NQR_line_MHz": 2.35}, "O2": {"Vzz_1e21_V_per_m2": 13.8, "asymmetry": 0.33, "Vzz_axis": "towards a neighbouring S", "isotope": "17O", "quadrupole_coupling_size_MHz": 8.53, "highest_NQR_line_MHz": 2.51}, "O3": {"Vzz_1e21_V_per_m2": 15.1, "asymmetry": 0.78, "Vzz_axis": "at 17° to its shortest bond (to S)", "isotope": "17O", "quadrupole_coupling_size_MHz": 9.33, "highest_NQR_line_MHz": 2.56}}}, "ground_state": {"method": "r²SCAN", "program": "dft", "energy_above_hull_meV_per_atom": 22, "magnetic_order": "antiferromagnetic"}, "notes_on_the_results": {"notes": ["In 10²¹ V/m², Vzz comes out as −7.62 (asymmetry 0.42) at Pt. That isn't given as a value, since it's what is left of large parts that cancel, on which our codes have disagreed.", "By Löwdin's projections, O1's p orbital along the axis of Vzz holds 1.45 electrons, and the two across it 1.75 each on average; O2's p orbital along the axis of Vzz holds 1.45 electrons, and the two across it 1.76 each on average; O3's p orbital along the axis of Vzz holds 1.41 electrons, and the two across it 1.78 each on average. These counts move charge from anions to cations, so they compare only between sites with like neighbours, and to about 0.03 electron. In our tests such counts followed large changes of a gradient, but not always those of about 10%.", "The remaining notes are on the crystal's structure and ground state.", "Without a U, the gap in r²SCAN of a compound with moments on an open d shell can be several times too narrow."]}, "run_times": {"this_property": ["r²SCAN single point with electric field gradients (24 atoms, 144 k-points, spin-polarised): 15 s on 16 vCPUs (AMD EPYC).", "r²SCAN single point (24 atoms, 144 k-points, spin-polarised): 24 s on 16 vCPUs (AMD EPYC).", "Together these used 10 vCPU-minutes."]}}